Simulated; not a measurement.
{"material": "amorphous Si₇₅Al₂₅ oxide", "family": "silicate glasses and oxynitrides", "design": {"base": "Si", "second": "Al", "second_percent": 25, "third": null, "third_percent": 0, "fourth": null, "fourth_percent": 0, "nitrogen": 0}, "nominal_atomic_percent": {"Al": 8.7, "O": 65.22, "Si": 26.09}, "method": "One cell of this glass, which learned potentials quenched from the melt and DFT then relaxed. One cell's values scatter about the glass's. Springs kept the hot anions from pairing. So fast a quench leaves more disorder than a real glass has, and the composition may really crystallise or unmix. VASP then calculated the cells in r²SCAN+rVV10 at one k-point, without spin. A cell counts as relaxed if no force is over 0.15 eV/Å. A learned potential proposes how the ions follow a strain or a field, and directions in which it slides are pinned. That can leave one cell's modulus a fifth too high. The moduli are Voigt's averages, an upper bound. Neighbours are counted within 1.32 times the cation's usual distance to its three nearest anions, and their means are over the cations. The mean bond length averages each kind of bond's median. The formation energy is from the elements' crystals and molecules, whose runs had their own cutoff and k-meshes, with no correction. The electrons' responses are plain r²SCAN's. The spectrum is of independent electrons on a finer mesh, with the empty bands raised by HSE06's shift. Tauc's line is fitted where α is 30,000 to 200,000 per cm, and no gap is given where it ends well below the cells' lowest transitions. The index is at 633 nm, from ε∞ in a finite field, with that spectrum's dispersion.", "check_against_measurements": {"summary": "Against measurements on dense films and bulk glasses of oxides and oxynitrides, this method's mean error, and its root-mean-square error in a change, were: density 1% low and 5% (45 cases); Young's modulus 18% low and 21% (29 cases); index 1% high and 3% (34 cases); dielectric constant κ 3% low and 37% (76 cases); Tauc gap 13% low and 23% (31 cases, and 1 with no value). Over amorphous materials of all sorts, they were 1% high and 2% for 50 bond lengths, and 1% high and 13% for 53 coordination numbers. No formation energy or thermal conductivity was compared.", "properties": {"density": {"bar": "met", "least_change_taken_as_resolved": "12%"}, "Young's modulus": {"bar": "missed, with an error in a change of 21% (23% among films), against a bar of 11% and 64% for predicting no change", "least_change_taken_as_resolved": "26%"}, "refractive index": {"bar": "missed, with an error in a change of 4.1% among films, against a bar of 3.5% and 19% for predicting no change", "least_change_taken_as_resolved": "7%"}, "dielectric constant κ": {"bar": "missed, with an error in a change of 37% (45% among films), against a bar of 15% and 90% for predicting no change", "least_change_taken_as_resolved": "45%"}, "Tauc gap": {"bar": "missed, with an error in a change of 23%, against a bar of 9% and 39% for predicting no change", "least_change_taken_as_resolved": "26%"}, "mean bond length": {"bar": "missed, with an error in a change of 2.7% among films, against a bar of 2% and 22% for predicting no change", "least_change_taken_as_resolved": "4%"}, "mean coordination number": {"bar": "missed, with an error in a change of 13% (15% among films), against a bar of 10% and 69% for predicting no change", "least_change_taken_as_resolved": "17%"}}}, "atoms_in_the_cell": {"Al": 8, "O": 64, "Si": 26}, "density_g_per_cm3": 2.371, "youngs_modulus_gpa": 77.917, "mean_coordination": 4.0, "mean_bond_length_angstrom": 1.65, "formation_energy_ev_per_atom": -2.972, "static_dielectric_constant": 4.364, "refractive_index": 1.504, "tauc_gap_ev": 6.696, "bulk_modulus_gpa": 49.719, "shear_modulus_gpa": 31.448, "electronic_dielectric_constant": 2.236, "hse06_gap_between_levels_at_gamma_ev": 6.172, "failures": [], "structure_from_the_learned_potential": {"cubic_cell_side_angstrom": 11.143, "positions_angstrom": {"Al": [[1.675, 5.223, 7.645], [5.232, 9.452, 9.527], [11.004, 10.042, 8.431], [8.712, 6.302, 2.479], [8.551, 8.013, 5.119], [10.743, 7.748, 3.534], [1.083, 1.306, 8.742], [3.835, 10.011, 5.626]], "O": [[2.4, 2.382, 1.637], [10.456, 1.193, 0.601], [10.129, 9.145, 4.501], [9.421, 6.718, 4.164], [11.141, 4.942, 7.618], [2.247, 3.593, 3.996], [9.827, 7.745, 1.971], [0.902, 7.198, 0.617], [2.707, 6.796, 8.081], [2.765, 1.044, 8.652], [3.741, 9.234, 8.642], [4.758, 9.552, 4.299], [8.78, 2.021, 2.726], [8.544, 0.069, 4.489], [5.007, 6.975, 4.057], [7.219, 8.499, 4.192], [11.014, 0.571, 5.087], [2.228, 5.677, 5.993], [4.735, 2.677, 9.145], [6.262, 4.365, 0.289], [5.169, 2.598, 1.901], [7.911, 2.536, 5.191], [3.839, 1.011, 10.991], [1.694, 5.032, 1.919], [10.728, 9.528, 0.364], [0.416, 11.124, 9.781], [3.293, 7.35, 1.497], [2.616, 4.243, 8.714], [10.524, 0.083, 2.737], [0.537, 0.245, 7.405], [1.059, 8.83, 8.143], [4.116, 1.839, 4.342], [5.454, 6.867, 0.048], [5.098, 5.234, 9.225], [6.796, 1.704, 7.404], [1.212, 7.308, 3.208], [3.737, 4.037, 11.14], [6.627, 4.174, 6.877], [4.569, 9.27, 11.099], [4.767, 0.022, 6.527], [8.336, 8.025, 6.81], [9.754, 4.547, 9.796], [1.95, 1.974, 5.99], [0.089, 2.868, 2.563], [6.769, 8.794, 9.018], [9.793, 7.214, 10.476], [7.091, 5.943, 2.81], [7.215, 10.365, 7.114], [7.616, 5.975, 9.934], [3.997, 3.586, 6.196], [3.975, 0.347, 2.299], [9.09, 5.387, 1.054], [1.665, 11.096, 0.959], [5.708, 4.5, 4.507], [4.629, 5.085, 2.247], [9.011, 3.28, 7.53], [2.205, 10.536, 5.456], [4.852, 6.052, 6.523], [3.238, 8.319, 6.341], [0.073, 2.637, 8.852], [5.683, 8.47, 2.086], [5.382, 0.138, 9.006], [6.412, 1.024, 3.484], [9.349, 9.687, 8.518]], "Si": [[2.952, 0.912, 1.179], [7.647, 2.917, 6.761], [7.876, 1.465, 3.978], [4.936, 1.447, 3.016], [6.062, 0.284, 7.402], [1.855, 6.682, 1.844], [5.643, 5.647, 3.375], [6.133, 5.645, 10.415], [7.938, 9.135, 7.929], [9.066, 5.733, 10.625], [1.606, 3.511, 2.507], [3.075, 2.778, 5.127], [1.222, 0.524, 5.942], [10.061, 10.772, 4.221], [3.983, 4.081, 9.514], [5.699, 8.436, 3.696], [0.21, 11.009, 0.253], [4.132, 1.22, 9.433], [3.382, 6.66, 6.462], [10.27, 3.852, 8.428], [4.687, 8.0, 0.911], [4.925, 3.976, 1.112], [5.303, 4.552, 6.062], [2.575, 8.442, 7.982], [10.252, 1.628, 2.162], [10.613, 7.924, 0.515]]}}, "structure_relaxed_by_dft": {"cubic_cell_side_angstrom": 11.132, "positions_angstrom": {"Al": [[1.674, 5.221, 7.628], [5.239, 9.444, 9.533], [10.993, 10.039, 8.422], [8.701, 6.296, 2.483], [8.553, 7.993, 5.116], [10.734, 7.735, 3.537], [1.088, 1.304, 8.719], [3.83, 10.012, 5.617]], "O": [[2.395, 2.375, 1.636], [10.441, 1.193, 0.6], [10.113, 9.128, 4.507], [9.412, 6.701, 4.154], [11.128, 4.957, 7.603], [2.249, 3.597, 3.99], [9.824, 7.736, 1.97], [0.909, 7.201, 0.61], [2.698, 6.788, 8.072], [2.767, 1.035, 8.637], [3.76, 9.212, 8.64], [4.774, 9.557, 4.304], [8.761, 2.004, 2.721], [8.53, 0.067, 4.5], [4.997, 6.976, 4.052], [7.226, 8.483, 4.187], [10.998, 0.578, 5.074], [2.229, 5.679, 5.975], [4.736, 2.672, 9.129], [6.249, 4.366, 0.29], [5.156, 2.59, 1.905], [7.905, 2.543, 5.184], [3.836, 1.013, 10.979], [1.684, 5.026, 1.907], [10.707, 9.523, 0.353], [0.412, 11.126, 9.763], [3.298, 7.338, 1.498], [2.615, 4.239, 8.694], [10.507, 0.07, 2.733], [0.541, 0.236, 7.39], [1.064, 8.829, 8.149], [4.1, 1.831, 4.346], [5.451, 6.874, 0.041], [5.091, 5.233, 9.214], [6.804, 1.689, 7.394], [1.215, 7.306, 3.203], [3.727, 4.023, 11.124], [6.621, 4.166, 6.88], [4.555, 9.282, 11.099], [4.751, 0.036, 6.525], [8.321, 7.995, 6.807], [9.757, 4.543, 9.786], [1.939, 1.981, 5.991], [0.087, 2.856, 2.572], [6.771, 8.774, 9.032], [9.788, 7.207, 10.456], [7.078, 5.939, 2.798], [7.191, 10.326, 7.106], [7.613, 5.968, 9.921], [3.991, 3.588, 6.202], [3.966, 0.335, 2.302], [9.083, 5.39, 1.056], [1.661, 11.075, 0.954], [5.696, 4.5, 4.509], [4.609, 5.077, 2.248], [9.004, 3.281, 7.527], [2.202, 10.533, 5.431], [4.853, 6.058, 6.526], [3.24, 8.323, 6.341], [0.089, 2.64, 8.819], [5.684, 8.467, 2.085], [5.381, 0.134, 9.0], [6.398, 1.021, 3.497], [9.34, 9.679, 8.502]], "Si": [[2.947, 0.905, 1.179], [7.644, 2.913, 6.758], [7.863, 1.461, 3.982], [4.924, 1.439, 3.022], [6.055, 0.276, 7.394], [1.858, 6.674, 1.84], [5.631, 5.641, 3.37], [6.128, 5.646, 10.402], [7.929, 9.108, 7.928], [9.064, 5.725, 10.612], [1.601, 3.507, 2.504], [3.069, 2.783, 5.128], [1.218, 0.53, 5.927], [10.043, 10.757, 4.221], [3.978, 4.075, 9.498], [5.703, 8.434, 3.694], [0.206, 11.001, 0.243], [4.133, 1.214, 9.421], [3.381, 6.663, 6.452], [10.266, 3.857, 8.412], [4.682, 8.002, 0.912], [4.913, 3.966, 1.113], [5.299, 4.552, 6.066], [2.579, 8.437, 7.986], [10.237, 1.621, 2.163], [10.602, 7.919, 0.51]]}}, "run_times": ["melt and quench on the learned potential PET-MAD-S 1.6, 6 runs (98 to 103 atoms): 2,923 to 7,748 s each on 4 vCPUs (AMD EPYC, Intel Xeon).", "r²SCAN+rVV10 relaxation in VASP, 6 runs (98 to 103 atoms): 267 to 566 s each on 16 vCPUs (AMD EPYC, Intel Xeon).", "r²SCAN response to a field in VASP, 4 runs (98 to 103 atoms): 607 to 1,367 s each on 16 vCPUs (AMD EPYC, Intel Xeon).", "r²SCAN+rVV10 force constants in VASP, 4 runs (98 to 103 atoms): 367 to 685 s each on 16 vCPUs (AMD EPYC, Intel Xeon).", "r²SCAN+rVV10 elastic constants in VASP, 6 runs (98 to 103 atoms): 720 to 967 s each on 16 vCPUs (AMD EPYC, Intel Xeon).", "HSE06 levels in VASP, 4 runs (98 to 103 atoms): 103 to 163 s each on 16 vCPUs (AMD EPYC, Intel Xeon).", "r²SCAN optical spectrum in VASP, 4 runs (98 to 103 atoms): 388 to 460 s each on 16 vCPUs (Intel Xeon).", "r²SCAN response to a field in VASP (again, by damped steps, as the Born charges had missed their sum rule), 3 runs (98 to 103 atoms): 892 to 2,773 s each on 16 vCPUs (AMD EPYC, Intel Xeon)."]}